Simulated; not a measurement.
{"formula": "CaPd2Al3", "space_group": "P6/mmm", "property": "plasma frequency and Fermi velocity", "method": {"name": "r²SCAN", "program": "The DFT code and BoltzTraP2 26.3.1", "known_error": "In our tests on 28 metals, its plasma frequencies missed the measured ones by 13% in the median and were mostly too high, most of all in the magnets Fe and FeSn, at 1.7 and 2.6 times the measured."}, "notes": ["BoltzTraP2 interpolated the bands from 2480 irreducible k-points. The sums over the Fermi surface are at 300 K, without spin–orbit coupling. The plasma frequency is Drude's, unscreened. All electrons are taken to have one mean free path λ, which isn't calculated. Correlations that make electrons heavier are left out."], "structure": {"cell": {"a": 9.362, "c": 4.237}, "sites": [["Ca", "1a", 0, 0, 0], ["Ca", "2d", "1/3", "2/3", 0.5], ["Pd", "6l", 0.1833, 0.3666, 0], ["Al", "3f", 0.5, 0, 0], ["Al", "6k", 0.3036, 0, 0.5]], "relaxed_in": "r²SCAN", "starting_structure": "a measured one from the Crystallography Open Database"}, "values": {"plasma_frequency_eV": 4.2, "rms_fermi_velocity_1e5_m_per_s": 5.71, "resistivity_times_mean_free_path_1e-16_ohm_m2": 17.9, "lowest_plasma_frequency_eV": 3.49, "highest_plasma_frequency_eV": 5.36, "resistivity_times_mean_free_path_along_best_axis_1e-16_ohm_m2": 12.9, "resistivity_times_mean_free_path_along_worst_axis_1e-16_ohm_m2": 22.2}, "ground_state": {"method": "r²SCAN", "program": "dft", "energy_above_hull_meV_per_atom": 0, "magnetic_order": "none"}, "notes_on_the_results": {"notes": ["The plasma frequency is 3.49 eV in the ab plane and 5.36 along c, with a root mean square of 4.20.", "The resistivity times λ is 22.2 × 10⁻¹⁶ Ω m² in the ab plane and 12.9 along c, with a harmonic mean of 17.9."]}, "run_times": {"this_property": ["r²SCAN single point with band energies, 14 runs (18 atoms, 225 k-points): from 11 s (bands at 30 k-points) to 67 s (bands at 827 k-points) on 16 vCPUs (AMD EPYC), summing to 9.3 min.", "BoltzTraP2, band interpolation and Boltzmann transport, 6 runs (18 atoms, 9 bands): from 6 s (30 irreducible k-points) to 50 s (2,480 irreducible k-points) on 4 vCPUs (Intel Xeon), summing to 1.7 min.", "Together these used 2.6 vCPU-hours."]}}